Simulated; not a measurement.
{"material": "amorphous SiO₂/largely crystalline HfO₂ with an oxide layer of 75% W and 25% Ce", "family": "dipole layers between amorphous silica and largely crystalline hafnia", "design": {"dopant": "W", "codopant": "Ce", "share": 25}, "added_cations_1e14_per_cm2": {"Ce": 1.81, "W": 5.44}, "method": "Learned potentials made this structure. NEP89 quenched the two films, and PET-MAD relaxed them, and then, with every mass set to 25 u, melted the middle of the stack at 5000 K, held it at 3200 K for 4.5 ps, cooled it to 1400 K in 9 ps and then to 100 K, and relaxed it. r²SCAN at 500 eV (PAW, Γ point, dipole correction) then relaxed it for up to 12 steps, towards 0.12 eV/Å. Atoms tagged 0 stayed where the potentials put them, and those tagged 2 moved as one body. The undoped stacks' and crystalline oxides' values were calculated beforehand in the DFT code, with the same PAW files. A threshold shift is the vacuum step of a blank, which is the same stack with a layer of HfO₂, less this stack's.", "check_against_measurements": "This method missed its check: for six elements, differences between mean shifts were 0.32 V off, where 0.25 was allowed and predicting no change gives 0.44. That supports a large change's direction, and not its size. The other quantities are unchecked. No measured shift was compared for Ce. No measured shift was compared for W.", "limits": "There is no silicon channel, gate metal or fixed charge, and the layer was put at the interface by hand. The potentials have no explicit long-range electrostatics. PET-MAD's energies favour large dipoles more than r²SCAN's do, so it probably exaggerates differences between layers. The slab's free faces can set its gap. The melt's height is fixed by an assumed volume for each oxide, which the added thickness mostly repeats.", "note": "This is one small glass. Its step scatters from glass to glass by 0.6 to 1.2 V, depending on the layer, so only the mean of many is a prediction. A state's shares are as the DFT code divides it among the atoms, and another division would give other shares.", "zero_of_the_shifts": "The blank only adds HfO₂ to HfO₂, which should shift nothing, yet its vacuum step lies 0.26 ± 0.05 V from that of the stack with no layer, for an unknown cause. So the zero of these shifts is unsure by about that much, and those from the blank were mostly more negative than the measured ones.", "threshold_shift_of_all_cells_V": {"mean": -0.38, "standard_error": 0.066, "cells": 123, "mean_from_the_stack_with_no_layer": -0.108}, "r2SCAN": {"vacuum_step_hafnia_less_silica_eV": -1.329, "slab_gap_eV": 1.627, "highest_filled_state_shares": {"Si": 0.0, "O": 0.72, "Hf": 0.01, "W": 0.01, "Ce": 0.27}, "lowest_empty_state_shares": {"Si": 0.0, "O": 0.04, "Hf": 0.0, "W": 0.0, "Ce": 0.96}, "threshold_shift_V": -0.603, "largest_force_left_eV_per_angstrom": 0.384, "dopants": {"Ce": {"effective_coordination_number": 2.86, "oxygen_bond_angstrom": 2.004, "share_of_its_oxygens_on_Si": 0.29, "share_of_its_oxygens_on_Hf": 0.29}, "W": {"effective_coordination_number": 4.34, "oxygen_bond_angstrom": 1.826, "share_of_its_oxygens_on_Si": 0.07, "share_of_its_oxygens_on_Hf": 0.71}}, "Si_O_Si_bridges": 44, "oxygens_on_one_Si": 8, "O_O_bonds": 0}, "structure_from_the_learned_potentials": {"cell_angstrom": [10.5, 10.5, 31.0], "elements": "Si O O O O Si Si O O O Si O Si O O Si Si O Si Si O O O O O O O Si O O Si O O O O O O O Si O Si Si O O Si O Si O O O O Si O O O O Si O O O Si O O Si O O Si O O Si Si Si O Hf Hf O O O O O O O O Hf O Hf O O O O O Hf O Hf O Hf O O O O O Hf Hf O O Hf Hf O O O O O Hf Hf O O O O Hf Hf O O O O Hf Hf O O O O Hf Hf O O Hf Hf O Hf Hf O O O Hf O O W O W O O O O O W O O Ce O O O O Ce W O O W O O O O O O O W", "tags": "000001011011011100101010101100101100001101100101011011011110000110100100221222121111112221212121122121112212111222111122122112111222222112212211111111111111111111111111111111", "positions_angstrom": [[2.89, 8.423, 6.021], [7.888, 6.806, 6.369], [8.286, 2.009, 7.347], [9.665, 8.575, 5.873], [4.387, 8.602, 5.445], [8.876, 2.749, 11.582], [6.776, 9.222, 8.902], [4.14, 3.463, 9.937], [0.717, 5.052, 13.131], [8.072, 8.752, 8.038], [0.016, 8.998, 12.228], [0.107, 5.406, 10.56], [1.938, 3.24, 7.088], [7.257, 0.073, 9.659], [8.757, 6.391, 13.612], [9.082, 5.135, 10.063], [1.843, 8.073, 8.562], [3.144, 2.26, 6.608], [8.269, 7.027, 12.155], [1.388, 6.0, 6.563], [5.957, 2.037, 10.788], [4.971, 0.527, 5.856], [1.557, 8.493, 12.48], [1.742, 9.541, 5.663], [8.741, 3.542, 10.17], [8.966, 5.626, 8.557], [8.038, 5.927, 11.0], [10.035, 6.467, 19.9], [0.643, 9.047, 8.021], [0.4, 2.81, 6.784], [0.465, 1.122, 10.378], [2.182, 4.626, 6.325], [4.213, 8.236, 11.865], [7.279, 4.217, 15.336], [7.006, 9.18, 5.61], [5.868, 2.868, 6.3], [1.496, 6.551, 8.094], [10.315, 5.756, 6.265], [2.689, 7.868, 11.515], [6.154, 8.257, 10.038], [8.16, 8.385, 6.444], [6.832, 0.725, 11.078], [8.121, 1.341, 11.816], [10.125, 0.452, 6.393], [8.85, 5.644, 6.934], [2.069, 1.484, 10.274], [0.329, 9.528, 6.483], [2.25, 8.394, 10.052], [4.987, 1.571, 8.359], [10.44, 2.237, 11.521], [2.487, 6.277, 11.473], [9.874, 1.693, 7.365], [0.147, 10.231, 11.147], [6.027, 10.128, 11.93], [2.157, 7.042, 5.585], [6.833, 7.7, 12.466], [5.772, 8.553, 11.604], [2.072, 3.803, 11.385], [9.45, 7.971, 11.515], [5.635, 9.435, 7.775], [4.702, 1.822, 6.767], [6.578, 3.609, 8.661], [3.113, 8.473, 7.638], [1.287, 5.231, 11.639], [9.928, 8.987, 13.731], [1.97, 3.516, 8.673], [2.599, 3.026, 10.059], [10.328, 1.296, 8.85], [8.047, 4.34, 6.47], [5.458, 2.705, 9.425], [7.188, 3.207, 7.192], [5.518, 9.542, 6.162], [3.496, 2.08, 23.727], [10.496, 0.609, 25.12], [2.42, 0.293, 15.85], [6.992, 2.079, 23.731], [5.241, 4.567, 25.497], [5.247, 7.008, 25.548], [5.259, 8.602, 21.918], [5.248, 9.816, 25.493], [8.581, 9.023, 21.899], [0.742, 5.817, 20.808], [7.118, 3.745, 19.523], [3.446, 9.548, 21.385], [0.496, 10.43, 15.787], [0.109, 4.1, 21.404], [10.493, 4.607, 23.54], [10.49, 7.331, 23.735], [0.001, 9.858, 23.536], [5.131, 10.353, 18.027], [1.748, 9.813, 25.491], [9.924, 7.541, 15.125], [3.493, 4.608, 23.541], [10.498, 4.138, 17.548], [10.494, 2.082, 23.734], [7.147, 4.532, 21.334], [1.685, 8.758, 21.897], [3.494, 7.328, 23.737], [8.742, 4.567, 25.495], [8.742, 3.395, 21.93], [6.998, 7.326, 23.728], [1.282, 1.526, 19.097], [6.8, 4.572, 17.611], [10.273, 5.882, 18.4], [1.748, 1.755, 25.543], [3.497, 0.609, 25.118], [3.796, 2.243, 21.36], [8.74, 7.011, 25.555], [3.794, 6.614, 14.309], [4.904, 0.566, 21.542], [3.745, 7.982, 20.017], [3.5, 9.853, 23.536], [6.994, 5.861, 25.124], [8.742, 3.197, 24.022], [4.238, 2.258, 19.385], [10.253, 0.604, 20.127], [9.801, 5.447, 15.684], [8.211, 0.092, 18.077], [6.993, 0.611, 25.122], [8.744, 8.447, 24.019], [5.352, 3.346, 21.865], [1.742, 4.563, 25.496], [8.748, 9.82, 25.488], [5.794, 6.105, 21.523], [8.459, 1.962, 19.024], [1.743, 8.444, 24.019], [7.492, 1.088, 20.528], [1.852, 3.123, 21.785], [2.462, 0.673, 20.65], [5.242, 1.76, 25.55], [5.243, 3.199, 24.022], [5.247, 8.445, 24.021], [1.738, 7.006, 25.549], [6.995, 9.857, 23.539], [10.489, 5.859, 25.125], [6.83, 10.028, 21.427], [2.009, 3.35, 18.217], [1.745, 3.197, 24.02], [3.491, 5.859, 25.127], [9.09, 8.713, 16.479], [8.742, 1.76, 25.549], [6.995, 4.604, 23.54], [10.386, 9.484, 21.234], [1.251, 3.431, 15.978], [2.654, 5.689, 16.754], [4.938, 1.569, 17.867], [6.637, 8.585, 19.821], [9.335, 0.121, 16.582], [10.177, 1.576, 17.645], [4.794, 3.972, 17.303], [7.406, 6.328, 17.064], [3.854, 1.789, 16.394], [6.615, 2.11, 17.663], [5.407, 7.276, 20.224], [8.712, 5.79, 20.654], [8.617, 3.61, 17.527], [6.643, 8.358, 17.108], [6.484, 8.756, 15.344], [5.671, 6.108, 18.919], [1.287, 7.526, 15.629], [3.329, 9.203, 15.222], [1.46, 3.042, 13.8], [3.07, 3.984, 16.582], [3.391, 3.887, 14.835], [2.261, 1.242, 14.088], [3.188, 7.419, 15.679], [4.438, 7.518, 16.951], [10.153, 8.07, 19.896], [2.215, 0.389, 17.863], [8.436, 3.863, 12.664], [8.342, 0.807, 15.396], [10.263, 3.208, 19.571], [9.716, 2.992, 14.644], [8.763, 4.459, 14.457]]}, "structure_after_r2SCAN": {"cell_angstrom": [10.5, 10.5, 31.0], "elements": "Si O O O O Si Si O O O Si O Si O O Si Si O Si Si O O O O O O O Si O O Si O O O O O O O Si O Si Si O O Si O Si O O O O Si O O O O Si O O O Si O O Si O O Si O O Si Si Si O Hf Hf O O O O O O O O Hf O Hf O O O O O Hf O Hf O Hf O O O O O Hf Hf O O Hf Hf O O O O O Hf Hf O O O O Hf Hf O O O O Hf Hf O O O O Hf Hf O O Hf Hf O Hf Hf O O O Hf O O W O W O O O O O W O O Ce O O O O Ce W O O W O O O O O O O W", "tags": "000001011011011100101010101100101100001101100101011011011110000110100100221222121111112221212121122121112212111222111122122112111222222112212211111111111111111111111111111111", "positions_angstrom": [[2.89, 8.423, 6.021], [7.888, 6.806, 6.369], [8.286, 2.009, 7.347], [9.665, 8.575, 5.873], [4.387, 8.602, 5.445], [8.988, 2.769, 11.604], [6.776, 9.222, 8.902], [4.166, 3.485, 9.92], [0.779, 5.176, 13.045], [8.072, 8.752, 8.038], [0.152, 9.076, 12.352], [0.173, 5.43, 10.451], [1.938, 3.24, 7.088], [7.256, 0.088, 9.643], [8.998, 6.502, 13.725], [9.105, 5.179, 10.079], [1.843, 8.073, 8.562], [3.144, 2.26, 6.608], [8.409, 7.091, 12.296], [1.388, 6.0, 6.563], [5.945, 2.019, 10.798], [4.971, 0.527, 5.856], [1.691, 8.53, 12.504], [1.742, 9.541, 5.663], [8.697, 3.616, 10.246], [8.966, 5.626, 8.557], [8.197, 5.995, 11.124], [11.053, 6.902, 19.932], [0.643, 9.047, 8.021], [0.4, 2.81, 6.784], [0.526, 1.12, 10.358], [2.182, 4.626, 6.325], [4.305, 8.24, 11.812], [8.125, 4.386, 15.463], [7.006, 9.18, 5.61], [5.868, 2.868, 6.3], [1.496, 6.551, 8.094], [10.315, 5.756, 6.265], [2.77, 7.893, 11.5], [6.248, 8.236, 10.061], [8.16, 8.385, 6.444], [6.882, 0.744, 11.076], [8.161, 1.395, 11.802], [10.125, 0.452, 6.393], [8.85, 5.644, 6.934], [2.139, 1.471, 10.228], [0.329, 9.528, 6.483], [2.266, 8.393, 10.046], [4.987, 1.571, 8.359], [10.512, 2.278, 11.388], [2.559, 6.294, 11.447], [9.874, 1.693, 7.365], [0.256, 10.266, 11.209], [6.136, 10.117, 11.946], [2.157, 7.042, 5.585], [6.923, 7.705, 12.539], [5.879, 8.542, 11.627], [2.128, 3.844, 11.347], [9.54, 8.085, 11.663], [5.635, 9.435, 7.775], [4.702, 1.822, 6.767], [6.578, 3.609, 8.661], [3.113, 8.473, 7.638], [1.325, 5.271, 11.534], [10.172, 9.088, 13.899], [1.97, 3.516, 8.673], [2.634, 3.017, 10.036], [10.328, 1.296, 8.85], [8.047, 4.34, 6.47], [5.474, 2.694, 9.429], [7.188, 3.207, 7.192], [5.518, 9.542, 6.162], [4.392, 2.58, 23.813], [11.392, 1.109, 25.206], [3.063, 0.92, 15.92], [7.888, 2.579, 23.817], [6.137, 5.066, 25.582], [6.143, 7.508, 25.633], [6.186, 9.094, 21.99], [6.144, 10.316, 25.579], [9.469, 9.538, 21.982], [1.844, 6.234, 20.693], [7.946, 4.429, 19.528], [4.353, 10.038, 21.464], [1.173, 10.956, 15.87], [0.963, 4.67, 21.467], [11.389, 5.107, 23.626], [11.386, 7.83, 23.82], [0.897, 10.358, 23.621], [5.94, 10.814, 18.167], [2.644, 10.313, 25.577], [10.129, 7.736, 15.415], [4.389, 5.108, 23.627], [11.36, 4.576, 17.576], [11.39, 2.582, 23.819], [8.008, 4.914, 21.419], [2.609, 9.232, 21.99], [4.39, 7.828, 23.823], [9.638, 5.067, 25.581], [9.628, 3.844, 22.021], [7.894, 7.826, 23.814], [2.096, 2.018, 19.228], [7.702, 5.139, 17.531], [11.077, 6.348, 18.398], [2.644, 2.255, 25.629], [4.393, 1.109, 25.204], [4.64, 2.746, 21.464], [9.636, 7.511, 25.64], [3.917, 7.088, 14.31], [5.788, 1.071, 21.65], [4.714, 8.542, 20.036], [4.396, 10.353, 23.622], [7.89, 6.36, 25.21], [9.638, 3.697, 24.108], [5.08, 2.793, 19.482], [11.147, 1.034, 20.259], [10.588, 5.621, 15.631], [8.996, 0.721, 18.254], [7.889, 1.111, 25.208], [9.64, 8.946, 24.105], [6.25, 3.834, 21.945], [2.638, 5.063, 25.581], [9.644, 10.32, 25.573], [6.848, 6.615, 21.406], [9.294, 2.536, 19.122], [2.639, 8.944, 24.105], [8.339, 1.716, 20.675], [2.721, 3.607, 21.87], [3.369, 1.164, 20.74], [6.138, 2.26, 25.636], [6.139, 3.699, 24.108], [6.143, 8.945, 24.106], [2.634, 7.505, 25.635], [7.891, 10.356, 23.624], [11.385, 6.359, 25.211], [7.732, 10.603, 21.531], [2.867, 3.85, 18.324], [2.641, 3.697, 24.106], [4.387, 6.358, 25.213], [9.635, 9.244, 16.663], [9.638, 2.259, 25.635], [7.891, 5.104, 23.626], [11.288, 9.922, 21.332], [2.141, 3.65, 16.088], [3.151, 6.108, 16.855], [5.741, 2.026, 17.986], [7.57, 9.228, 19.883], [10.027, 0.589, 16.711], [10.992, 2.069, 17.782], [5.615, 4.713, 17.368], [8.354, 6.835, 16.66], [4.684, 2.343, 16.52], [7.365, 2.689, 17.768], [6.396, 7.886, 20.227], [9.879, 6.118, 20.839], [9.464, 4.11, 17.628], [7.112, 8.789, 17.006], [7.087, 9.388, 15.313], [6.718, 6.925, 18.746], [1.562, 7.923, 15.816], [3.635, 9.682, 15.291], [2.324, 3.632, 13.921], [3.904, 4.492, 16.728], [4.214, 4.466, 14.963], [3.056, 1.808, 14.095], [3.458, 7.894, 15.745], [4.893, 7.98, 16.843], [11.086, 8.507, 19.987], [3.038, 0.925, 17.943], [8.784, 3.81, 12.82], [9.006, 1.301, 15.565], [11.134, 3.682, 19.661], [10.607, 3.212, 14.614], [9.522, 4.596, 14.406]]}, "run_times": ["melt and quench of 2 cells with the learned potential PET-MAD, 64 runs (174 atoms): 2,205 to 5,605 s each on 4 vCPUs (AMD EPYC, Intel Xeon).", "r²SCAN relaxation, 128 runs (174 atoms): 479 to 16,549 s each on 16 vCPUs (AMD EPYC, Intel Xeon).", "HSE06 single point, 4 runs (174 atoms): 662 to 1,140 s each on 16 vCPUs (AMD EPYC, Intel Xeon)."]}